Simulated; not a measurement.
{"formula": "Sr2CoIrO6", "space_group": "P-1", "property": "band gap and magnetic moments under pressure", "method": {"name": "r²SCAN+U (U = 2.3 eV on Co), from cells of slightly less and more volume with the shape and atoms relaxed, at 0 K", "program": "dft", "known_error": "In our tests of r²SCAN on nine mostly stiff crystals without moments, the gap's dE/d ln V was on average 1.0 eV from the measured one and its dE/dP 7 meV per GPa, though a soft crystal's error per GPa can be many times that, and those tests say nothing of a magnet's slopes."}, "notes": ["The slopes leave out spin–orbit coupling, which can change them.", "The remaining notes are on the crystal's structure and ground state.", "With spin–orbit coupling a gap in r²SCAN+U is usually too narrow, so it needn't be nearer the real one than the gap without.", "The magnetic orders were compared without spin–orbit coupling, which is strong on Ir, and can change which is lowest.", "r²SCAN+U can choose the wrong magnetic order, or give one to a crystal that really has none.", "With a U, an order of the d orbitals can distort a crystal far more than it really does."], "caution": "Some of these results are doubtful; see the notes after them.", "structure": {"cell": {"a": 5.568, "b": 5.59, "c": 7.917, "alpha": 89.93, "beta": 89.9, "gamma": 89.52}, "sites": [["Sr", "2i", 0.0192, 0.5038, 0.7507], ["Sr", "2i", 0.4791, 0.003, 0.2489], ["Co", "1a", 0, 0, 0], ["Co", "1h", 0.5, 0.5, 0.5], ["Ir", "1b", 0, 0, 0.5], ["Ir", "1e", 0.5, 0.5, 0], ["O", "2i", 0.013, 0.9498, 0.2586], ["O", "2i", 0.213, 0.2684, 0.4776], ["O", "2i", 0.2341, 0.2823, 0.0214], ["O", "2i", 0.273, 0.788, 0.5311], ["O", "2i", 0.2808, 0.7651, 0.9687], ["O", "2i", 0.494, 0.5492, 0.2415]], "relaxed_in": "r²SCAN+U (U = 2.3 eV on Co)", "starting_structure": "a calculated one from the Alexandria database"}, "values": {"gap_slope_with_pressure_meV_per_GPa": null, "gap_slope_with_log_volume_eV": null, "least_direct_gap_slope_with_log_volume_eV": 0.25, "log_moment_slope_with_log_volume": 0.18, "hydrostatic_bulk_modulus_GPa": 145}, "ground_state": {"method": "r²SCAN+U", "program": "dft", "energy_above_hull_meV_per_atom": 0, "band_gap_eV": 0.63, "band_gap_with_spin_orbit_eV": 0.48, "magnetic_order": "antiferromagnetic"}, "notes_on_the_results": {"notes": ["With 2% less and more volume (steps of 0.02 in ln V), and the shape and atoms relaxed, in the same magnetic order, the pressure changes by +3.02 and −2.76 GPa, which is a bulk modulus of 145 GPa. Each 1% of volume changes a by 0.36%, b by 0.29% and c by 0.34%, and the angles too.", "The r²SCAN+U gap changes by −19 meV when squeezed and by +28 meV when stretched. Those make no single slope, as the bottom of the conduction bands moves to another k-point when squeezed. The squeezed side alone gives a dE/d ln V of 0.96 eV and the stretched side 1.40, and neither counts as a result.", "The least direct gap changes by −3 meV when squeezed and by +7 meV when stretched, so its dE/d ln V is 0.25 eV and its dE/dP is −1.7 meV per GPa. The two sides differ, so that slope is rough.", "The integral of the spin density's size, which is 0.57 μB per atom, changes by −0.36% when squeezed and by +0.34% when stretched, so d ln m/d ln V is 0.18.", "Its elastic constants didn't settle whether the structure is mechanically stable, and these results are for it with its symmetry kept.", "A slope of under 1 eV in the volume is within the method's error, so even its sign is unsure.", "The remaining notes are on the crystal's structure and ground state.", "The crystal's relaxation began in space group P2_1/c with 20 atoms in the primitive cell, and didn't keep that symmetry.", "The ground state's band edges weren't searched for again with spin–orbit coupling, so its gap with that may be too wide.", "The crystal has moments on Ir, which has no U, and in our tests on such compounds the gap in r²SCAN+U was typically a third of HSE06's."]}, "run_times": {"this_property": ["r²SCAN+U relaxation in a fixed cell, 11 runs (40 atoms, 90 k-points, spin-polarised): from 1.7 min (2 steps) to 3.5 min (5 steps) on 16 vCPUs (AMD EPYC), summing to 31 min.", "r²SCAN+U single point with band energies, 3 runs (40 atoms, 90 k-points, bands at 56 k-points, spin-polarised): 88 s to 1.8 min each on 16 vCPUs (AMD EPYC), summing to 4.9 min.", "Together these used 9.7 vCPU-hours."]}}